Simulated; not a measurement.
{"reaction": "[Ga(H₂O)₆]³⁺ + C₃H₅NO₂S²⁻ ⇌ [Ga(C₃H₅NO₂S)(H₂O)₃]⁺ + 3 H₂O", "what": "Binding of C₃H₅NO₂S²⁻, to give Ga(III) with 1 × L-cysteinate, at a net charge of +1", "ligand": {"name": "L-cysteinate", "as_a_neutral_molecule": "C₃H₇NO₂S", "SMILES_without_its_movable_protons,_and_with_its_donors_numbered": "[NH2:1][C@@H](C[S-:4])C([O-:2])=[O:3]"}, "about": "An equilibrium in water at 25 °C and infinite dilution, of the sort that decides what wet etches, cleans and polishes dissolve and keep in solution. A complex here has one central atom, and is given in its lowest form found, with whatever number of bound waters that has. Ions and ligands are crossed to fill series, so many of these species would really precipitate, polymerise or react further, or form too slowly to be seen, and none of that is considered.", "series": ["Binding of C₃H₅NO₂S²⁻, to give M(III) with 1 × L-cysteinate, at a net charge of +1", "Binding of L, with a charge of −2, to give Ga(III) with 1 × L, at a net charge of +1", "Binding of C₃H₅NO₂S²⁻, to give Ga(III) with n × L-cysteinate, at a net charge of +3 − 2n"], "method": {"solvent": "There are two models of the water, both inside a continuum. The fuller one gives each solute 12 explicit outer waters, beyond any that are bound to its centre. The other has no outer waters. The continuum has no hydrogen bonds, and hydrates small or highly charged ions too weakly, so without outer waters a reaction that neutralises charge is often too favourable by many powers of ten.", "structures": "The learned potential OrbMol-v2, with a cheap continuum and corrections from DFT, searched the number of bound waters, the donors, the protons' places, the shape and the conformation. The lowest forms were then relaxed in B3LYP-D4 by PySCF, in C-PCM water with SMD's radii, with def2-SVP on H to F, def2-TZVP on heavier atoms (less the main groups' f functions), and diffuse functions on N, chalcogens and halogens. They were ranked by their free energy in ωB97M-V, the main method, less 8 kJ/mol for each bound water, which is our estimate of its gain from outer waters. The lowest was given outer waters, as were any close second and any likely form with one or two more bound waters, which may last only among outer ones. The lowest of those was then taken, by that method and the potential's vibrations, or by DFT's own where those were in doubt. It's used in every method. The model with no outer waters uses the form from which that cluster was begun, which needn't be its own lowest. Except under its clusters, a species is described below as it is with no outer waters.", "outer_waters": "The learned potential searched about 250 arrangements of the outer waters on that form, and B3LYP-D4 relaxed the whole of the likeliest cluster in which the solute keeps its protons and ligands. Its vibrations are from one-sided differences of DFT's forces, less the potential's estimate of their anharmonic error. A solute X has the chemical potential of X(H₂O)₁₂, less that of (H₂O)₁₂ at a twelfth of the liquid's concentration. One minimum so stands for the liquid's many arrangements. Bound waters may come off as it relaxes, which leaves more than 12 outer ones, and those further ones are subtracted at water's own chemical potential. The solute's conformation isn't searched again among the waters, so it may keep an inner hydrogen bond that they would really open. A free ligand, or an ion with only water's ligands, usually has the mean of two or three independent searches. Any CCSD(T) value with outer waters is ωB97M-V's, plus what CCSD(T) changes in the reaction without them, in which each proton is for this counted as H₃O⁺ less H₂O. There is none if a species has another form among the waters.", "free_energies": "All methods share the terms for nuclear motion: a rigid rotor with B3LYP-D4's unscaled harmonic vibrations, from differences of its forces, with Grimme's free-rotor entropy for modes under about 100 cm⁻¹. Small imaginary wavenumbers, which waters' nearly free turns often give, count as real. The terms include the spin's multiplicity and the symmetry number, which for a complex and its clusters is that of its donors on the nearest ideal polyhedron, halved if it's chiral and its ligand isn't. A linear complex has the whole molecule's, if that is larger. Other forms, conformers and orbital degeneracy aren't counted. Solutes are at 1 mol/L, and water is the pure liquid.", "energies": "Final energies are single points by PySCF, in the def2-TZVPD basis with density fitting, in SMD's continuum of water at 25 °C, with SMD18's radii for Br and I and at least 2 Å for each metal. Elements past Kr have def2's scalar-relativistic core potentials, and there is no other relativity, no spin–orbit coupling and no counterpoise correction. The second continuum is C-PCM, with 1.2 times the van der Waals radii (1.32 Å for H, and at least 2.4 Å for metals) and no surface tensions. The values in a vacuum are on the same structures. There most ions with two or more negative charges don't bind their last electrons, which only the basis holds in. CCSD(T) is a composite estimate of its basis limit in a vacuum, with ωB97M-V's solvation energy added: Hartree–Fock in quadruple zeta, MP2's correlation extrapolated from triple and quadruple zeta (both by PySCF), and Psi4's DLPNO-CCSD(T) less its local MP2 in triple zeta, with its normal cut-offs, but for a tight one on pairs and looser ones on triples. The bases are jun-cc-pV(n+d)Z for H, B to F and Al to Cl, cc-pwCVnZ for the d block, and aug-cc-pwCVnZ less its highest diffuse shell for the heavier p block, with core potentials from Cu on. The d block's outer cores and the heavier p block's d shells are correlated, and other cores are frozen. On 14 small reactions of ours, the local approximation was 0.014 eV (0.6% of their mean size) from canonical CCSD(T) on average, and at most 0.04 eV (3%), and bound every complex a little too weakly.", "water": "With outer waters, a water molecule's chemical potential is the step from (H₂O)₁₂ to (H₂O)₁₃, by the means of about 16 searches of each. Without them, it's that of one molecule in the continuum, at 55.34 mol/L.", "properties": "Charges, spins and Wiberg's bond orders are of ωB97M-V's orbitals in SMD, in intrinsic atomic orbitals that are built on the free atoms' Hartree–Fock orbitals. The frontier levels are that calculation's too, where the lowest empty one is often a diffuse state, and the dipole is about the centre of mass.", "tests": "Of 464 species that were searched again with twice the starts, 13 came out over 14 kJ/mol lower with outer waters, which is 2.5 powers of ten in a constant, and 13 as much higher. The largest fall was 25 kJ/mol. Of 925 searches of outer waters on ions that had several, 1 ended over 25 kJ/mol above their middle one, or the lower of two. Such a stray is left out, but wouldn't be noticed in a complex with a ligand, which nearly always has only one. In 189 reactions with no outer waters, ωB97M-V/def2-QZVPPD was 2.9 kJ/mol from the main method on average (4.2% of their free energies' mean size). In 189 reactions with no outer waters, ωB97M-V by Psi4 was 0.9 kJ/mol from the main method on average (1.3% of their free energies' mean size).", "runs": "The runs below include those on rival forms, whose warnings needn't apply to the forms that are used."}, "results": [{"model": "with 12 outer waters", "equation": "[Ga(H₂O)₆]³⁺ + C₃H₅NO₂S²⁻ ⇌ [Ga(C₃H₅NO₂S)(H₂O)₃]⁺ + 3 H₂O", "known_error": "Against 553 binding constants that were measured, or follow from measured constants, ωB97M-V's values with 12 outer waters were 2.5 powers of ten off on average (50% of their mean size), with a mean error of +1.8. The other methods' average misses were: PBE0-D3(BJ) 3.3, r²SCAN-D4 2.9, CCSD(T) 2.5 (on 131). Between like-charged cases that differ only in the ion or the ligand, the 2741 changes were off by 67% of their measured mean size, and 92% of the 1754 of a power of ten or more had the right sign. Within one oxidation state, the 2708 changes were off by 67% of their measured mean size, and 92% of the 1736 of a power of ten or more had the right sign. The check of ωB97M-V, whose marks were 2 powers of ten, 50% and 85%, was missed. For the 172 with a ligand that we class, like this one, as binding by two donors, the mean error was +2.3, with a standard deviation of 1.8. For the 22 with this case's charges, the mean error was +1.6, with a standard deviation of 1.7. For the 7 with this ion, the mean error was +3.3, with a standard deviation of 3.2. For the 2 with this ligand, the mean error was +4.0.", "scatter": "Independent searches of one solute's outer waters scatter by about 6 kJ/mol, which here is a standard deviation of about 1.3 in the value.", "log₁₀ K of binding": {"ωB97M-V": 16.1, "PBE0-D3(BJ)": 17.5, "r²SCAN-D4": 14.9, "CCSD(T)": 19.4}, "agreement": "The 4 methods agree in sign, and span 4.5, or 28% of ωB97M-V's value. They share the structures and the model of the water, whose errors aren't in that spread."}, {"model": "with no outer waters", "equation": "[Ga(H₂O)₆]³⁺ + C₃H₅NO₂S²⁻ ⇌ [Ga(C₃H₅NO₂S)(H₂O)₃]⁺ + 3 H₂O", "known_error": "Against 553 binding constants that were measured, or follow from measured constants, ωB97M-V's values with no outer waters were 9.3 powers of ten off on average (185% of their mean size), with a mean error of +9.3. The other methods' average misses were: PBE0-D3(BJ) 10.0, r²SCAN-D4 10.1, LC-ωPBE-D3(BJ) 10.4, CCSD(T) 9.1 (on 188). Between like-charged cases that differ only in the ion or the ligand, the 2741 changes were off by 121% of their measured mean size, and 93% of the 1754 of a power of ten or more had the right sign. Within one oxidation state, the 2708 changes were off by 120% of their measured mean size, and 93% of the 1736 of a power of ten or more had the right sign. The check of ωB97M-V, whose marks were 2 powers of ten, 50% and 85%, was missed. For the 172 with a ligand that we class, like this one, as binding by two donors, the mean error was +9.8, with a standard deviation of 4.6. For the 22 with this case's charges, the mean error was +14.4, with a standard deviation of 6.3. For the 7 with this ion, the mean error was +16.2, with a standard deviation of 8.6. For the 2 with this ligand, the mean error was +17.9.", "log₁₀ K of binding": {"ωB97M-V": 41.2, "PBE0-D3(BJ)": 43.4, "r²SCAN-D4": 41.2, "LC-ωPBE-D3(BJ)": 44.8, "CCSD(T)": 44.5}, "agreement": "The 5 methods agree in sign, and span 3.6, or 9% of ωB97M-V's value. They share the structures and the model of the water, whose errors aren't in that spread.", "in_another_continuum": {"ωB97M-V in C-PCM": 51.9}}], "free_energy's_parts_kJ_per_mol": {"ωB97M-V energy in a vacuum": -2465.1, "ωB97M-V SMD solvation": 2272.0, "B3LYP-D4 nuclear motion, with spin and symmetry": -42.0, "total with no outer waters": -235.2, "ωB97M-V change to the model with outer waters": 143.1, "total with 12 outer waters": -92.1}, "species": [{"species": "[Ga(H₂O)₆]³⁺", "spin": "singlet", "coordination_number": 6, "shape": "octahedral", "bonds_to_the_centre": [{"donor": "H₂O", "B3LYP-D4_lengths_Å": [1.991, 1.992, 1.993, 1.997, 1.997, 1.997], "ωB97M-V_bond_orders": [0.4, 0.4, 0.4, 0.41, 0.41, 0.41]}], "ωB97M-V_charges_e": {"Ga": 1.45, "H₂O, on average": 0.26}, "most_positive_proton": {"on": "O", "ωB97M-V_charge_e": 0.459, "B3LYP-D4_bond_length_Å": 0.974}, "ωB97M-V_levels_eV": {"highest filled": -13.334, "lowest empty": 0.024}, "ωB97M-V_dipole_D": 5.44, "ωB97M-V_SMD_solvation_energy_kJ_per_mol": -2002.0, "CCSD_T1_diagnostic": 0.0099, "B3LYP-D4_zero_point_energy_kJ_per_mol": 399.4, "symmetry_number": 24, "searched": {"relaxations by the learned potential": 264, "constitutions ranked by DFT": 7, "forms that DFT began to relax": 4}, "its_clusters_with_outer_waters": [{"hydrogen_bonds_given_to_the_outer_waters": 12, "hydrogen_bonds_taken_from_them": 1, "ωB97M-V_charge_on_them_e": 1.03, "B3LYP-D4_bonds_to_the_centre_Å": {"H₂O": [1.981, 1.985, 1.989, 1.994, 2.031, 2.034]}, "ωB97M-V_chemical_potential_less_that_with_no_outer_waters_kJ_per_mol": -91.6}, {"hydrogen_bonds_given_to_the_outer_waters": 12, "hydrogen_bonds_taken_from_them": 2, "ωB97M-V_charge_on_them_e": 1.04, "B3LYP-D4_bonds_to_the_centre_Å": {"H₂O": [1.981, 1.982, 1.991, 1.997, 2.013, 2.026]}, "ωB97M-V_chemical_potential_less_that_with_no_outer_waters_kJ_per_mol": -92.7}, {"hydrogen_bonds_given_to_the_outer_waters": 12, "hydrogen_bonds_taken_from_them": 1, "ωB97M-V_charge_on_them_e": 1.04, "B3LYP-D4_bonds_to_the_centre_Å": {"H₂O": [1.988, 1.988, 1.991, 1.993, 2.008, 2.031]}, "ωB97M-V_chemical_potential_less_that_with_no_outer_waters_kJ_per_mol": -103.5}]}, {"species": "C₃H₅NO₂S²⁻", "spin": "singlet", "most_positive_proton": {"on": "N", "ωB97M-V_charge_e": 0.281, "B3LYP-D4_bond_length_Å": 1.023}, "ωB97M-V_most_negative_donor's_charge_e": -0.82, "ωB97M-V_levels_eV": {"highest filled": -6.963, "lowest empty": 1.142}, "ωB97M-V_dipole_D": 2.19, "ωB97M-V_SMD_solvation_energy_kJ_per_mol": -797.3, "CCSD_T1_diagnostic": 0.015, "B3LYP-D4_zero_point_energy_kJ_per_mol": 223.6, "symmetry_number": 1, "searched": {"relaxations by the learned potential": 176, "constitutions ranked by DFT": 1, "forms that DFT began to relax": 3}, "its_clusters_with_outer_waters": [{"hydrogen_bonds_given_to_the_outer_waters": 0, "hydrogen_bonds_taken_from_them": 9, "ωB97M-V_charge_on_them_e": -0.79, "ωB97M-V_chemical_potential_less_that_with_no_outer_waters_kJ_per_mol": -64.3}, {"hydrogen_bonds_given_to_the_outer_waters": 0, "hydrogen_bonds_taken_from_them": 9, "ωB97M-V_charge_on_them_e": -0.76, "ωB97M-V_chemical_potential_less_that_with_no_outer_waters_kJ_per_mol": -60.7}, {"hydrogen_bonds_given_to_the_outer_waters": 0, "hydrogen_bonds_taken_from_them": 8, "ωB97M-V_charge_on_them_e": -0.76, "ωB97M-V_chemical_potential_less_that_with_no_outer_waters_kJ_per_mol": -59.5}]}, {"species": "[Ga(C₃H₅NO₂S)(H₂O)₃]⁺", "spin": "singlet", "coordination_number": 6, "shape": "octahedral", "opposite_each_other": ["H₂O and amine N of C₃H₅NO₂S", "H₂O and carboxyl O of C₃H₅NO₂S", "H₂O and thiol S of C₃H₅NO₂S"], "bonds_to_the_centre": [{"donor": "carboxyl O of C₃H₅NO₂S", "B3LYP-D4_lengths_Å": [2.013], "ωB97M-V_bond_orders": [0.41]}, {"donor": "amine N of C₃H₅NO₂S", "B3LYP-D4_lengths_Å": [2.085], "ωB97M-V_bond_orders": [0.4]}, {"donor": "thiol S of C₃H₅NO₂S", "B3LYP-D4_lengths_Å": [2.316], "ωB97M-V_bond_orders": [0.82]}, {"donor": "H₂O", "B3LYP-D4_lengths_Å": [2.059, 2.074, 2.075], "ωB97M-V_bond_orders": [0.36, 0.35, 0.35]}], "ωB97M-V_charges_e": {"Ga": 1.11, "C₃H₅NO₂S": -0.78, "H₂O, on average": 0.22}, "most_positive_proton": {"on": "O", "ωB97M-V_charge_e": 0.447, "B3LYP-D4_bond_length_Å": 0.973}, "ωB97M-V_levels_eV": {"highest filled": -8.669, "lowest empty": 0.353}, "ωB97M-V_dipole_D": 19.83, "ωB97M-V_SMD_solvation_energy_kJ_per_mol": -434.9, "CCSD_T1_diagnostic": 0.0134, "B3LYP-D4_zero_point_energy_kJ_per_mol": 435.3, "symmetry_number": 1, "searched": {"relaxations by the learned potential": 220, "constitutions ranked by DFT": 32, "forms that DFT began to relax": 9}, "other_forms": [{"form": "[Ga(C₃H₆NO₂S)(OH)(H₂O)₃]⁺", "spin": "singlet", "shape": "octahedral", "donors": {"amine N of C₃H₆NO₂S": 1, "carboxyl O of C₃H₆NO₂S": 1, "H₂O": 3, "OH": 1}, "the_ligands'_movable_protons_are_on": {"thiol S": 1}, "free_energy_above_it_with_no_outer_waters_kJ_per_mol": {"ωB97M-V": 10.1, "PBE0-D3(BJ)": 13.8, "r²SCAN-D4": 6.5, "LC-ωPBE-D3(BJ)": 12.1}}, {"form": "[Ga(C₃H₆NO₂S)(OH)(H₂O)₂]⁺", "spin": "singlet", "shape": "trigonal bipyramidal", "donors": {"thiol S of C₃H₆NO₂S": 1, "carboxyl O of C₃H₆NO₂S": 1, "H₂O": 2, "OH": 1}, "the_ligands'_movable_protons_are_on": {"amine N": 1}, "free_energy_above_it_with_no_outer_waters_kJ_per_mol": {"ωB97M-V": 9.1, "PBE0-D3(BJ)": 7.4, "r²SCAN-D4": 7.2, "LC-ωPBE-D3(BJ)": 8.4}}], "B3LYP-D4_harmonic_wavenumbers_cm⁻¹": "66 75 89 112 124 131 154 163 183 199 224 236 244 281 292 320 349 370 390 426 450 461 482 546 595 650 654 692 705 723 743 811 872 920 958 1042 1077 1143 1174 1266 1319 1329 1382 1433 1581 1590 1593 1600 1680 3070 3116 3139 3468 3541 3714 3720 3725 3791 3796 3797", "B3LYP-D4_atoms_Å": "Ga 0.000 0.000 0.000; N -1.380 0.076 -1.561; C -1.781 1.491 -1.419; C -2.545 1.648 -0.091; S -1.624 0.945 1.353; C -0.490 2.331 -1.397; O 0.532 1.735 -0.870; O -0.483 3.489 -1.819; H -0.965 -0.103 -2.480; H -2.186 -0.550 -1.463; H -2.420 1.825 -2.248; H -2.741 2.713 0.091; H -3.509 1.128 -0.181; O -0.366 -1.979 0.507; O 1.445 -0.921 -1.168; O 1.586 0.146 1.305; H -1.029 -2.086 1.212; H 1.908 -0.302 -1.759; H 1.401 0.536 2.177; H 0.397 -2.528 0.761; H 1.131 -1.649 -1.732; H 2.099 -0.665 1.470", "forms_compared_with_outer_waters": {"about": "Each is from its own search, and as DFT left it. Their free energies are by ωB97M-V and the learned potential's vibrations, and are unsure by about 10 kJ/mol. ", "forms": [{"form": "[Ga(C₃H₅NO₂S)(H₂O)₃]⁺", "spin": "singlet", "shape": "octahedral", "donors": {"amine N of C₃H₅NO₂S": 1, "thiol S of C₃H₅NO₂S": 1, "carboxyl O of C₃H₅NO₂S": 1, "H₂O": 3}, "free_energy_kJ_per_mol": 0}, {"form": "[Ga(C₃H₆NO₂S)(OH)(H₂O)₃]⁺", "spin": "singlet", "shape": "octahedral", "donors": {"amine N of C₃H₆NO₂S": 1, "carboxyl O of C₃H₆NO₂S": 1, "H₂O": 3, "OH": 1}, "the_ligands'_movable_protons_are_on": {"thiol S": 1}, "free_energy_kJ_per_mol": 6}]}, "its_clusters_with_outer_waters": [{"hydrogen_bonds_given_to_the_outer_waters": 8, "hydrogen_bonds_taken_from_them": 5, "ωB97M-V_charge_on_them_e": 0.32, "B3LYP-D4_bonds_to_the_centre_Å": {"carboxyl O of C₃H₅NO₂S": [2.048], "amine N of C₃H₅NO₂S": [2.07], "thiol S of C₃H₅NO₂S": [2.384], "H₂O": [2.015, 2.021, 2.051]}, "ωB97M-V_chemical_potential_less_that_with_no_outer_waters_kJ_per_mol": -41.5}], "the_first_cluster's_B3LYP-D4_atoms_Å": "Ga 0.000 0.000 0.000; N -1.137 0.056 -1.729; C -1.541 1.471 -1.745; C -2.512 1.719 -0.574; S -1.846 1.100 1.033; C -0.264 2.306 -1.569; O 0.613 1.789 -0.787; O -0.126 3.404 -2.134; H -0.607 -0.186 -2.582; H -1.958 -0.568 -1.694; H -2.032 1.751 -2.687; H -2.720 2.794 -0.488; H -3.455 1.201 -0.797; O -0.442 -1.918 0.429; O 1.649 -0.743 -0.968; O 1.167 0.218 1.635; H -1.322 -2.071 0.858; H 1.985 -0.196 -1.732; H 0.689 -0.096 2.456; H 0.251 -2.501 0.841; H 1.565 -1.681 -1.293; H 2.019 -0.288 1.598; O -3.228 -2.098 -1.596; H -2.488 -2.677 -1.890; H -3.227 -2.148 -0.621; O -1.122 -3.576 -2.656; H -1.309 -4.521 -2.761; H -0.226 -3.537 -2.249; O -2.979 -1.844 1.245; H -2.877 -0.862 1.322; H -3.390 -2.145 2.070; O -0.241 -0.634 3.726; H -0.843 -1.331 3.417; H 0.286 -1.054 4.424; O 2.564 0.605 -3.094; H 3.434 0.318 -3.410; H 2.605 1.598 -3.043; O 3.338 -1.315 1.190; H 4.272 -1.125 1.366; H 3.183 -1.124 0.243; O 1.433 -3.342 -1.586; H 1.557 -3.638 -0.656; H 2.152 -3.744 -2.096; O 2.644 3.318 -2.824; H 1.692 3.504 -2.676; H 3.003 3.290 -1.911; O 3.047 2.865 -0.065; H 2.163 2.467 -0.239; H 3.623 2.110 0.130; O -2.204 4.494 -3.611; H -1.467 4.106 -3.084; H -2.108 5.451 -3.498; O 0.312 -0.530 -4.241; H 1.160 -0.146 -3.922; H 0.454 -1.489 -4.235; O 1.607 -3.454 1.173; H 2.347 -2.833 1.358; H 1.616 -4.121 1.875"}], "run_times": ["a search by a learned potential (OrbMol-v2, with a cheap continuum), with single points by B3LYP-D4 in C-PCM water in PySCF, 3 runs (3 to 22 atoms): 18 to 231 s each on 8 vCPUs (AMD EPYC).", "relaxation of the likeliest forms by B3LYP-D4 in C-PCM water, in PySCF, 3 runs (19 to 25 atoms): 287 to 954 s each on 8 vCPUs (AMD EPYC).", "a search by a learned potential (OrbMol-v2, with a cheap continuum), with single points and forces by B3LYP-D4 in C-PCM water in PySCF (22 atoms): 124 s on 8 vCPUs (Intel Xeon).", "relaxation of the likeliest forms by B3LYP-D4 in C-PCM water, in PySCF, 2 runs (3 to 12 atoms): 17 to 142 s each on 4 vCPUs (AMD EPYC).", "vibrations by B3LYP-D4 in C-PCM water, in PySCF, 2 runs (3 to 12 atoms): 5 to 234 s each on 4 vCPUs (AMD EPYC).", "def2-TZVPD single points in PySCF, in four functionals in SMD water, and in ωB97M-V also in C-PCM and a vacuum, 12 runs (3 to 25 atoms): 11 to 1,112 s each on 4 vCPUs (AMD EPYC, Intel Xeon).", "vibrations by B3LYP-D4 in C-PCM water, in PySCF, 5 runs (19 to 25 atoms): 291 to 894 s each on 16 vCPUs (AMD EPYC, Intel Xeon).", "a search of outer waters by a learned potential (OrbMol-v2, with a cheap continuum), 8 runs (48 to 61 atoms): 552 to 2,159 s each on 32 vCPUs (AMD EPYC, Intel Xeon).", "relaxation with outer waters by B3LYP-D4 in C-PCM water, in PySCF, 7 runs (48 to 58 atoms): 673 to 1,653 s each on 16 vCPUs (AMD EPYC, Intel Xeon).", "vibrations with outer waters by B3LYP-D4 in C-PCM water, in PySCF, 15 runs (48 to 58 atoms): 1,053 to 2,632 s each on 32 vCPUs (AMD EPYC, Intel Xeon).", "def2-TZVPD single points in PySCF, in three functionals in SMD water, 6 runs (48 to 55 atoms): 731 to 1,044 s each on 16 vCPUs (AMD EPYC, Intel Xeon).", "a search by a learned potential (OrbMol-v2, with a cheap continuum), with single points and forces by B3LYP-D4 in C-PCM water in PySCF (28 atoms): 559 s on 16 vCPUs (AMD EPYC).", "def2-TZVPD single points in PySCF, in three functionals in SMD water, 2 runs (58 to 61 atoms): 1,065 to 1,648 s each on 32 vCPUs (AMD EPYC, Intel Xeon).", "relaxation with outer waters by B3LYP-D4 in C-PCM water, in PySCF (61 atoms): 825 s on 32 vCPUs (Intel Xeon)."]}